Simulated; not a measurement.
{"formula": "Au2MnAl", "space_group": "Fm-3m", "property": "surface energy and work function", "of": {"face": "(1 0 0)", "terminations": ["2 Au, with MnAl at 1.59 Å beneath it as cut", "MnAl, with 2 Au at 1.59 Å beneath it as cut"]}, "method": {"name": "r²SCAN on a slab", "program": "dft", "known_error": "In our r²SCAN tests on four faces of Fe and Ni, work functions were 0.25 to 1.0 eV too low, and Fe's mean surface energy matched measurement; other magnets' are untested."}, "notes": ["The slab was started in the crystal's magnetic order, and no other was tried at the face.", "The surface stress is rough: in our test on one face of a metal, it went from 0.8 to 1.9 N/m with the mesh and the thickness.", "The moments are sizes, for each element's outermost atoms, however deep those lie. Each is within a sphere whose radius is about 0.4 of its atom's shortest bond, so a change in that bond at the face changes the value by that alone.", "The cut breaks 19.7 Au–Al (2.76 Å), 19.7 Au–Mn (2.76 Å), 9.9 Au–Au (3.18 Å) and 9.9 Mn–Al (3.18 Å) bonds per nm², for the two new faces together.", "The slab's two sides differ, so its energy and stress are their means, and any pair of numbers is in the order of the terminations.", "The slab is bare and stoichiometric. A learned potential (PET-OMat) chose its cut and starting positions, from which r²SCAN relaxed it, with its middle held. A reconstruction may have been missed, and no other thickness was tried.", "The values leave out spin–orbit coupling.", "The remaining notes are on the crystal's structure and ground state.", "r²SCAN can give a metal moments that are too large, or that the real one lacks, and can choose the wrong order."], "caution": "Some of these results are doubtful; see the notes after them.", "values": {"mean_surface_energy_J_per_m2": 1.39, "work_function_eV": [4.77, 3.89], "mean_tensile_surface_stress_averaged_over_directions_N_per_m": 2.0, "outer_atoms_move_out_from_slab_middle_A": [{"Au": -0.04}, {"Al": -0.14, "Mn": -0.01}], "moment_within_spheres_of_topmost_atoms_μB": [{"Mn": 4.17}, {"Mn": 4.27}], "their_moment_within_spheres_in_the_crystal_μB": [{"Mn": 4.1}, {"Mn": 4.1}]}, "structure": {"cell": {"a": 6.366}, "sites": [["Au", "8c", 0.25, 0.25, 0.25], ["Mn", "4a", 0, 0, 0], ["Al", "4b", 0.5, 0.5, 0.5]], "relaxed_in": "r²SCAN", "starting_structure": "a calculated one from the Materials Project", "slab": {"atoms": 16, "thickness_A": 12.7, "surface_cell": {"a": 4.5, "b": 4.5, "gamma": 90.0}}}, "ground_state": {"method": "r²SCAN", "program": "dft", "energy_above_hull_meV_per_atom": 16, "magnetic_order": "ferromagnetic"}, "notes_on_the_results": {"notes": ["Another cut of this face gives 1.25 J/m².", "Another cut of this face, which the learned potential puts about as low or lower, wasn't calculated to the end or failed a check."]}, "run_times": {"this_property": ["The learned potential PET-OMat, first guess at the structure, which DFT may not use (4 atoms): 9 s on 4 vCPUs (AMD EPYC).", "The learned potential PET-OMat, screening and relaxations of candidate slabs, 3 runs (at most 96 atoms): from 26 s (1 face) to 1.9 min (8 faces) on 16 vCPUs, summing to 2.9 min.", "r²SCAN relaxation in a fixed cell, 6 runs (spin-polarised, cell with vacuum): from 18 s (12 atoms, 64 k-points, 4 steps) to 3.7 min (32 atoms, 32 k-points, 5 steps) on 16 vCPUs (AMD EPYC), summing to 8.3 min.", "r²SCAN single point, 8 runs (spin-polarised): from 20 s (12 atoms, 144 k-points, cell with vacuum) to 3.0 min (32 atoms, 72 k-points, cell with vacuum) on 16 vCPUs (AMD EPYC), summing to 9.6 min.", "r²SCAN single point, 3 runs (4 atoms, spin-polarised): from 41 s (2,592 k-points) to 1.7 min (3,132 k-points) on 4 vCPUs (AMD EPYC), summing to 3.2 min.", "Together these used 5.8 vCPU-hours.", "These runs were for 6 cuts of its faces together."]}}